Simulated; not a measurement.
{"step": "AlCl3* → AlCl2* + Cl*", "covered_by": "Al*, 19 in the cell, or 16.4 a nm²", "face": "Al₃Sc(111)", "about": "Part of a network of reactions for the thermal atomic layer deposition of Al3Sc on itself. The slab was cut from the crystal at rev-vdW-DF2's lattice (a = 4.094 Å), and is 7.3 Å thick, with its lowest 50% of atoms held and Al and Sc outermost. In rev-vdW-DF2 it had the lowest surface energy of 9 endings of 5 low-index faces that aren't polar, each in its smallest cell, at chemical potentials midway between those of the film's equilibria with its two neighbouring solids. In rev-vdW-DF2's tests of this slab with Cl, CO and an adatom, a finer k-mesh than the energies' moved an energy of adsorption by up to 0.03 eV (2.3%), a wider cell (where the site was the same) by 0.04 eV (2.8%), and more held layers by 0.11 eV (7.6%), where the percentages are of those energies' mean size.", "method": "Plane-wave PAW DFT in our DFT code. rev-vdW-DF2 made the structures and vibrations, from starts that learned potentials proposed, and r²SCAN+rVV10, optB88-vdW and RPBE are single points on those structures. optB88-vdW is close kin to rev-vdW-DF2, so their agreement shows little. RPBE has no dispersion, so it binds large fragments too weakly, to the slab and to each other. A star marks what is adsorbed. Energies are electronic, with no zero-point energy unless they say so. PET-MAD ran with D3 dispersion. The slab is Al48Sc16, with its lowest 32 atoms held, in a cell of 1.16 nm² by 27.5 Å, with a dipole correction. Its k-mesh is 2×2 shifted for structures and 3×3 shifted for energies, which are extrapolated from a Gaussian smearing of 0.2 eV. Each energy had a search for lower electronic states. rev-vdW-DF2's also tested for a magnet, and the other methods have spin only where it found one. In a bond or a structure the slab's atoms are marked (s) and the layer's (l), and z is from the slab's highest atom under the layer alone. Atoms count as bonded within 1.22 times the sum of their covalent radii plus 0.1 Å, and hollows of different stacking aren't told apart. Wavenumbers are with the slab held still, so by the reduced mass the stretch of a bond to one of its atoms is too low, by up to about half where that atom is much the lighter. The layer is held still too, so the stretch of a heavy atom's bond to one of its light atoms can be several times too low. The layer serves as the surface. Its atoms stay near their places in the lowest arrangement found in which all touch the slab, and none of the slab's moves by over about 1.8 Å. Each energy is taken against that layer alone. Whatever the equation names is added to the whole layer. Whether such a layer would form, or last at a process's temperature, isn't tested here. Each reactant and product is at its lowest found, in a cell of its own with the whole layer.", "the_layer_alone_in_rev-vdW-DF2": {"copies_by_their_bonds": {"Al to 2 Al and 1 Sc": 5, "Al to 1 Al": 5, "Al to 1 Al and 1 Sc": 4, "Al to 1 Sc": 2, "Al to 3 Al": 2, "Al to 2 Al": 1}, "contacts_of_bonding_length_between_copies": {"Al–Al": 57}}, "search": "The learned potential PET-MAD began 18 scans and 40 guesses with the bonds half made, and refined the lowest. DFT tried 3 of its lowest paths, and a lower one may exist. Moves between sites are taken to be faster than the step.", "known_errors": ["Against 15 barriers of small molecules on Ru, Rh, Ir and NiAl, derived from measurements (three are those of functionals that match molecular beams, one of them RPBE), the mean absolute error was 0.41 eV (46% of the mean size) in rev-vdW-DF2, 0.50 (55%) in r²SCAN+rVV10, 0.35 (39%) in optB88-vdW and 0.16 (18%) in RPBE. On average rev-vdW-DF2 put the 7 from the gas 0.56 eV (77%) too low, the 5 splittings on the surface 0.29 eV (31%) too low and the 3 recombinations 0.28 eV (22%) too high. In rev-vdW-DF2, 29 differences between them of over 0.2 eV (0.87 on average) were 58% off, and 86% had the right sign. So rev-vdW-DF2 missed our pass mark (0.2 eV and 25%, with differences under 50% off and 85% right in sign). RPBE met it. Trends between faces are barely tested. No measured case had a halogen, a precursor or a large ligand, or was on Mo or a silicide.", "In all 26 whole reactions that were checked against tabulated enthalpies (of metal halides, carbonyls and RuO₄), all four methods put the way from the gaseous precursor to the film too far uphill, by a mean 1.6 to 1.9 eV a molecule (47% to 57% of the mean size). Their spread doesn't show this error, and how it's shared among the steps is unknown.", "That check is of clean faces. Among spectators only two values were checked, water's binding among O on Ru and CO's barrier to burning among O on Rh (with 0.44 of a layer, against the measured 0.5), and the mean absolute error was 0.18 eV (20% of the mean size) in rev-vdW-DF2, 0.33 (37%) in r²SCAN+rVV10, 0.18 (21%) in optB88-vdW and 0.27 (30%) in RPBE. These are too few for a pass.", "A lower arrangement may exist. A fragment that is no step's reactant has seldom had such a start.", "Of 161 random states and tops on covered faces, a search twice as long from another seed found one lower by over 0.1 eV for 29 (18%), by 1.12 eV at most, and only a higher one for 25. It found one for 1 of the 2 that had none.", "In 14 random cases with no spin in the narrower cells, VASP's r²SCAN+rVV10 gave the saddles' heights over their two ends within 0.008 eV of this program's on average (1.0% of their mean size), and 0.04 eV at worst."], "outcome": "The top is a saddle that was converged on DFT's forces, with a negative curvature along its mode. DFT relaxations from its two sides gave the structures before and after it. Those could stop at 0.05 eV/Å, so either may be a shelf and no true minimum.", "top_above_the_reactants_eV": {"covered": {"r²SCAN+rVV10": 0.44, "optB88-vdW": 0.47, "RPBE": 0.43}, "clean": {"rev-vdW-DF2": 0.08, "r²SCAN+rVV10": 0.13, "optB88-vdW": 0.09, "RPBE": 0.12}}, "top_above_the_free_molecule_eV": {"covered": {"r²SCAN+rVV10": -1.19, "optB88-vdW": -1.42, "RPBE": -0.57, "signs": "agree"}, "clean": {"rev-vdW-DF2": -1.72, "r²SCAN+rVV10": -1.72, "optB88-vdW": -1.75, "RPBE": -0.78}}, "rise_of_the_top_from_the_clean_face_eV": {"r²SCAN+rVV10": 0.54, "optB88-vdW": 0.33, "RPBE": 0.21, "signs": "agree"}, "rates": {"about": "By transition-state theory, at kT/h over the highest in free energy of the top and the two sides, with no tunnelling, diffusion or count of equivalent paths. Where two fragments meet, a constant is per site, and is to be multiplied by both coverages. The adsorbate's atoms vibrate harmonically on a rigid slab, with imaginary modes and those under 50 cm⁻¹ raised to that, which understates the entropy of what is loosely bound. They leave out the layer's own vibrations and the entropy of its arrangements. The products apart have no energy here, so no rise to them is counted.", "°C": [200, 300, 400], "forward": {"rev-vdW-DF2_zero_point_change_to_the_top_eV": -0.01, "rev-vdW-DF2_prefactor_over_the_top_at_300_°C_per_s": "9.8e+12", "log10_rate_constant_per_s": {"rev-vdW-DF2": [7.8, 8.7, 9.3], "r²SCAN+rVV10": [8.4, 9.2, 9.8], "optB88-vdW": [8.0, 8.9, 9.5], "RPBE": [8.4, 9.2, 9.8], "range": [0.6, 0.5, 0.5], "range_without_RPBE": [0.6, 0.5, 0.5]}}, "from_the_gas": {"about": "Of an ideal gas that is trapped at every collision, and then either leaves or takes this step, on 15 sites a nm².", "collisions_per_site_and_s_at_10_Pa": [7000.0, 6400.0, 5900.0], "log10_chance_per_collision": {"rev-vdW-DF2": [0.0, 0.0, 0.0], "r²SCAN+rVV10": [0.0, 0.0, 0.0], "optB88-vdW": [0.0, 0.0, 0.0], "RPBE": [0.0, 0.0, -0.1], "range": [0.0, 0.0, 0.1], "range_without_RPBE": [0.0, 0.0, 0.0]}}}, "in_rev-vdW-DF2": {"apart": {"AlCl3*": "Al to 5 Al; Cl to 1 Al (×3)"}, "along_the_path": {"before": {"eV_against_the_top_on_the_structures_mesh": -0.39, "parting_Al1–Cl2_Å": 2.31, "bonded": "Al to 2 Al; Cl to 1 Al (×2)"}, "top": {"eV_against_the_top_on_the_structures_mesh": 0.0, "parting_Al1–Cl2_Å": 3.9, "bonded": "Al to 4 Al; Cl to 1 Al (×2)"}, "after": {"eV_against_the_top_on_the_structures_mesh": -0.43, "parting_Al1–Cl2_Å": 5.7, "bonded": "Al to 5 Al; Cl to 1 Al (×2)"}}, "at_the_top": {"bonds_to_the_slab_Å": {"Al1–Al(l)": [2.69, 2.77, 2.92, 3.06], "Cl2–Al(l)": [2.16], "Cl4–Al(l)": [2.33]}, "own_bonds_Å": {"Al1–Cl3": 2.13, "Al1–Cl4": 2.36}, "bader_charge_e": -1.44, "bader_charges_e": {"Al1": 1.04, "Cl2": -0.82, "Cl3": -0.8, "Cl4": -0.86}, "work_function_eV": {"the_layer_alone": 4.2, "with_it": 5.05}, "wavenumbers_cm-1": "15i 46 54 55 72 84 86 159 189 295 309 488", "structure_Å": "Al1 0.00 0.00 4.40; Cl2 -2.72 -2.57 5.50; Cl3 -0.24 1.42 5.97; Cl4 1.10 -1.75 5.55; Al(l) -0.52 -1.37 2.14; Al(l) -0.87 1.40 2.18; Al(l) 1.82 -2.23 3.38; Al(l) 1.93 0.18 2.22; Al(l) -2.73 -2.73 3.34"}}, "notes": ["Past the top further bonds part, to give AlCl* + 2 Cl*, so the path doesn't end at the equation's products."], "doubts": ["Some of these results are doubtful; see the notes after them."], "notes_on_the_results": {"doubts": ["AlCl3* moves distant atoms of the slab or the layer by up to 0.62 Å, so its energy may include a change of the face itself.", "In rev-vdW-DF2 1 of 5 starts of AlCl3* didn't stay as they were. The lowest of those moved an atom of the surface by 1.6 Å, 0.08 eV above the given state.", "The top moves distant atoms of the slab or the layer by up to 0.7 Å, so its energy may include a change of the face itself."]}, "run_times": ["a search for a fragment's layers with the learned potential PET-MAD (84 atoms): 1,716 s on 16 vCPUs (AMD EPYC).", "anneals by molecular dynamics, and relaxations with a learned potential, and not DFT (83 atoms): 96 s on one shared H100.", "relaxations with a learned potential, and not DFT (83 atoms): 1 s on one shared H100.", "rev-vdW-DF2 relaxation of a slab in our DFT code, 5 runs (83 atoms): 60 to 154 s each on 16 vCPUs (AMD EPYC, Intel Xeon).", "rev-vdW-DF2 single point on a slab in our DFT code, with a search for lower electronic states, 4 runs (83 to 87 atoms): 43 to 574 s each on 16 vCPUs (AMD EPYC, Intel Xeon).", "a search for a fragment's poses with the learned potential PET-MAD (87 atoms): 799 s on 16 vCPUs (Intel Xeon).", "a search for a step's saddles with the learned potential PET-MAD (87 atoms): 830 s on 16 vCPUs (AMD EPYC).", "rev-vdW-DF2 search for a saddle and its ends in our DFT code, with the learned potential PET-MAD choosing the steps (87 atoms): 1,312 s on 16 vCPUs (AMD EPYC).", "r²SCAN+rVV10 single point on a slab in our DFT code, with a search for lower electronic states, 2 runs (83 to 87 atoms): 82 to 122 s each on 16 vCPUs (AMD EPYC, Intel Xeon).", "optB88-vdW single point on a slab in our DFT code, with a search for lower electronic states, 2 runs (83 to 87 atoms): 37 to 40 s each on 16 vCPUs (AMD EPYC).", "RPBE single point on a slab in our DFT code, with a search for lower electronic states, 2 runs (83 to 87 atoms): 29 to 32 s each on 16 vCPUs (AMD EPYC).", "rev-vdW-DF2 force constants of an adsorbate by finite differences in our DFT code (87 atoms): 634 s on 16 vCPUs (Intel Xeon)."]}